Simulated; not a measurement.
{"formula": "Ba2CaGaTe5", "space_group": "Cmc2_1", "property": "orbital make-up of the electronic states", "method": {"name": "r²SCAN+rVV10, with Löwdin's projections of the states", "program": "our DFT code", "known_error": "In our tests on 61 crystals, our DFT code and VASP agreed within 0.05 eV on a centre and 1 point on a share nine times in ten, but another choice of orbitals often changes a share by 10 to 60% of itself, and typically moves a centre by 0.1 eV, or by 0.3 for an early metal's d and 0.7 for a metal's p."}, "notes": ["Our DFT code projects the states on free atoms' orbitals, made orthogonal by Löwdin's method, and our own script averages over energy, so counts and shares are approximate.", "A shell's centre is the mean energy of the middle 80% of its filled states, over all its element's atoms, and its marks are the means around their 10% and 90% points. Its count includes its share of the bonds, so a formally empty shell has one too.", "Energies are from the valence-band top, and states are counted down to −17 eV. A shell may have gaps between its marks, so its centre is a mean and needn't be a level. Weight in a distant band can pull a mark far out, and the centre too.", "The shares of the highest filled and the lowest empty state are means over any states that are degenerate with them. Those within 0.3 eV can differ, since a flatter band nearby can outweigh that state.", "The rest of the states lies in shells that aren't named, such as most elements' outer s, or in no orbital, as between the atoms. Most metals' empty p shells aren't projected on, so their neighbours' counts and shares take in part of that weight.", "The empty d shells of Ba and Ca are projected on for the shares, and not for the counts.", "The d shells of Ba and Ca are wide enough to take in part of the neighbours' states, so their weight in the filled states can be too high.", "These states are calculated without spin–orbit coupling, which would split Ba 5p and Te 5p, and could mix or swap the make-up of the band edges.", "The remaining notes are on the crystal's structure and ground state.", "A non-collinear magnetic order, of which none was calculated, may be lower.", "The ground state's band edges weren't searched for again with spin–orbit coupling, so its gap with that may be too wide. The ground state's two gaps alone don't show whether spin–orbit coupling has inverted the bands.", "Where the moments lie on non-metals, the gap in r²SCAN+rVV10 can be far narrower than a hybrid functional's.", "r²SCAN+rVV10 can choose the wrong magnetic order, or give one to a crystal that really has none."], "caution": "The crystal's structure or ground state is in some doubt; see the notes after the results.", "values": {"filled_shells": {"Ba 5p": {"electrons_per_atom": 6.0, "centre_eV": -12.94, "lower_mark_eV": -13.1, "upper_mark_eV": -12.3}, "Ga 4s": {"electrons_per_atom": 1.2, "centre_eV": -6.84, "lower_mark_eV": -11.3, "upper_mark_eV": -4.7}, "Ga 4p": {"electrons_per_atom": 2.0, "centre_eV": null, "lower_mark_eV": null, "upper_mark_eV": -1.7}, "Te 5s": {"electrons_per_atom": 1.8, "centre_eV": -10.24, "lower_mark_eV": -11.5, "upper_mark_eV": -8.3}, "Te 5p": {"electrons_per_atom": 4.9, "centre_eV": -1.69, "lower_mark_eV": -3.6, "upper_mark_eV": -0.6}}, "shares_within_0.3_eV_of_the_valence_band_top_percent": {"Te 5p": 85, "Ba 5d": 7, "Ca 3d": 2, "Ga 4p": 2, "Te 5s": 1, "Ga 4s": 1, "the rest": 2}, "shares_within_0.3_eV_of_the_conduction_band_bottom_percent": {"Te 5p": 78, "Ba 5d": 9, "Ca 3d": 3, "Ga 4s": 3, "Te 5s": 2, "Ga 4p": 2, "the rest": 3}, "shares_of_the_highest_filled_state_percent": {"Te 5p": 89, "Ba 5d": 4, "Ca 3d": 3, "Ga 4p": 1, "Te 5s": 1, "the rest": 2}, "shares_of_the_lowest_empty_state_percent": {"Te 5p": 63, "Ga 4s": 11, "Ba 5d": 10, "Ga 4p": 5, "Te 5s": 4, "Ca 3d": 3, "the rest": 4}}, "structure": {"cell": {"a": 4.568, "b": 19.424, "c": 14.364}, "sites": [["Ba", "4a", 0, 0.1196, 0], ["Ba", "4a", 0, 0.1355, 0.3388], ["Ca", "4a", 0, 0.1814, 0.6651], ["Ga", "4a", 0, 0.4572, 0.2796], ["Te", "4a", 0, 0.0164, 0.6801], ["Te", "4a", 0, 0.3161, 0.0134], ["Te", "4a", 0, 0.3251, 0.3236], ["Te", "4a", 0, 0.338, 0.665], ["Te", "4a", 0, 0.5177, 0.4423]], "relaxed_in": "r²SCAN+rVV10", "starting_structure": "a calculated one from the Alexandria database"}, "ground_state": {"method": "r²SCAN+rVV10", "program": "our DFT code", "energy_above_hull_meV_per_atom": 87, "magnetic_order": "antiferromagnetic"}, "notes_on_the_results": {"notes": ["Part of Ga 4p lies far down, among the s bands, which pull its lower mark down to −10.8 eV, and can pull its centre too, which comes out at −4.68 eV, so neither is given as a value.", "The highest energy at which Ba 5p holds most of the states is −12.72 eV, and the next band begins 1.05 eV above that.", "The remaining notes are on the crystal's structure and ground state.", "The crystal's relaxation moved far from the starting structure.", "In its magnetic order, a distortion shifts atoms by up to 0.01 Å, which is averaged out in the structure that is given."]}, "run_times": {"this_property": ["Our DFT code, r²SCAN+rVV10 single point with density of states, 2 runs (36 atoms, 36 k-points, 168-point k-mesh for the density of states, spin-polarised): 26 to 27 min each on 16 vCPUs (AMD EPYC).", "Of these, the runs added for the analysis of the shells (methods run: r²SCAN+rVV10) used 7.0 vCPU-hours.", "Of these, the runs added for the analysis of the band edges (methods run: r²SCAN+rVV10) used 7.1 vCPU-hours.", "A calculation may also rest on runs that weren't added for it."]}}